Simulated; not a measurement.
{"material": "amorphous Al₁O₀.₆N₀.₆ on GaAs", "family": "amorphous insulators on silicon, germanium and other cubic channels", "design": {"channel": "GaAs", "host": "Al", "guest": "Al", "share": 0.5, "nitrogen": 0.5}, "what": "one periodic stack of amorphous Al₁O₀.₆N₀.₆ and GaAs(001), with two interfaces", "formula": "Al77Ga48As40N51O51", "method": "A stack is periodic, with two abrupt interfaces on GaAs(001), and has no native oxide, interlayer, hydrogen or fixed charge. Both of the channel's faces end in Ga. The insulator has just enough extra anions to take the electrons of the faces' cut bonds. The insulator was melted and quenched between the faces by the learned potential PET-MAD, with every mass set to 25 u, under restraints that keep the channel whole, its back bonds free of anions, the anions apart and the film unpolarised. Then r²SCAN relaxed it for up to about eight steps at one k-point, with the channel's inner planes held, and lined up the two sides by the potentials at their atoms. The insulator's edges are medians over 6 cells of the glass alone, which PET-MAD quenched and r²SCAN relaxed. They are from PBE0 with 1/ε∞ of exact exchange, in one snapshot of PET-MAD's zero-point and 300 K vibrations. The channel's edges are HSE06's at r²SCAN's lattice, with the valence edge raised as spin–orbit coupling raises r²SCAN's. The code is our DFT code, but for the channel's lattice and spin–orbit shift and the glass's ε∞, which are VASP's.", "check_against_measurements": {"summary": "This method failed its check, against internal photoemission from one group on 12 channels and photoemission from seven groups on silicon. Between channels, a change in the insulator's conduction edge over the channel's valence edge was 0.68 eV off (root mean square), where 0.5 was allowed and predicting no change gives 0.70. A change of insulator was 0.69 eV off for electrons, against 0.64, and 0.87 for holes, against 0.92. Without silica, both were about twice as far off as predicting no change. Against internal photoemission, the conduction edges of insulators other than silica lay 0.5 eV too low on silicon, on average, and 0.5 eV too high on germanium. Barriers for holes were 0.7 eV too high on average, and Al₂O₃'s and HfO₂'s on silicon 0.9 to 2.3 eV too high. Nine of the alloy channels weren't compared, SiGe among them. The channel's gap, which the barrier for electrons subtracts, is unchecked, as are the density, the permittivity and the bonds.", "properties": {}}, "caveats": ["The potential feels no long-range field, and it sets where the ions near the interface end up, and so the interface's dipole. Melting eight pairs again in r²SCAN moved their mean barriers by up to 0.7 eV, and the standard errors leave that out.", "A stack has a gap if r²SCAN gives it over 0.3 eV at its one k-point. The others are averaged in, and the mean is unsound if they are the majority.", "By our own rule, a cell is partly crystallised if its cations' strongest Bragg peak is over half a perfect crystal's. Glassy ones have 0.15 to 0.4 of it, and some lie between.", "The hybrid's gaps of these glasses can miss those of real films by about 2 eV either way. Silica's is 9.9 eV against a measured 8.9 (Afanas'ev and Stesmans, 2000)."], "against_photoemission": "This very pair wasn't compared. In the check's Al₂O₃ on GaAs, the insulator's conduction edge over the channel's valence edge is 0.12 eV below one group's measured value, and the barrier for holes is 1.19 eV above what follows from that group's gap of the insulator. Nitrogen moves the valence edge, and this design may miss by another amount.", "this_stack": {"electron_barrier_ev": 0.708, "hole_barrier_ev": 2.757, "r2scan_gap_at_one_k_point_ev": 1.185}, "mean_of_all_stacks": {"electron_barrier_ev": 1.253, "hole_barrier_ev": 2.214, "percent_with_a_gap": 90.0}, "partly_crystallised": false, "strongest_bragg_peak_of_the_cations": 0.206, "mean_atom_of_the_channel_faces": {"bonds_to_insulator_anions": 1.938, "bonds_to_insulator_cations": 0.188, "bonds_along_the_face": 0.0, "share_with_under_four_bonds": 0.062}, "largest_force_left_ev_angstrom": 0.078, "quench_ps": 14.1, "structure_from_learned_potential": {"lattice_angstrom": [[11.336, 0.0, 0.0], [0.0, 11.336, 0.0], [0.0, 0.0, 32.447]], "sites_fractional": [["Ga", 0.003, 0.0291, 0.4387], ["Ga", 0.226, 0.2545, 0.4452], ["Ga", 0.9834, 0.5031, 0.4311], ["Ga", 0.2036, 0.7143, 0.4358], ["Ga", 0.5541, 0.0327, 0.4405], ["Ga", 0.7628, 0.2505, 0.4306], ["Ga", 0.5316, 0.5301, 0.4365], ["Ga", 0.7164, 0.7599, 0.433], ["As", 0.1237, 0.3799, 0.3945], ["As", 0.3796, 0.1361, 0.4028], ["As", 0.1143, 0.8775, 0.3971], ["As", 0.3629, 0.6143, 0.395], ["As", 0.6264, 0.3803, 0.3933], ["As", 0.8834, 0.1287, 0.3879], ["As", 0.6218, 0.8933, 0.387], ["As", 0.8625, 0.6382, 0.3929], ["Ga", 0.0068, 0.2547, 0.3477], ["Ga", 0.2556, 0.0039, 0.3544], ["Ga", 0.9977, 0.7546, 0.3499], ["Ga", 0.25, 0.497, 0.3484], ["Ga", 0.4942, 0.2514, 0.3521], ["Ga", 0.755, 0.0038, 0.3463], ["Ga", 0.4938, 0.7494, 0.3504], ["Ga", 0.7505, 0.5024, 0.349], ["As", 0.125, 0.125, 0.3057], ["As", 0.375, 0.375, 0.3057], ["As", 0.125, 0.625, 0.3057], ["As", 0.375, 0.875, 0.3057], ["As", 0.625, 0.125, 0.3057], ["As", 0.875, 0.375, 0.3057], ["As", 0.625, 0.625, 0.3057], ["As", 0.875, 0.875, 0.3057], ["Ga", 0.0, 0.0, 0.262], ["Ga", 0.25, 0.25, 0.262], ["Ga", 0.0, 0.5, 0.262], ["Ga", 0.25, 0.75, 0.262], ["Ga", 0.5, 0.0, 0.262], ["Ga", 0.75, 0.25, 0.262], ["Ga", 0.5, 0.5, 0.262], ["Ga", 0.75, 0.75, 0.262], ["As", 0.125, 0.375, 0.2184], ["As", 0.375, 0.125, 0.2184], ["As", 0.125, 0.875, 0.2184], ["As", 0.375, 0.625, 0.2184], ["As", 0.625, 0.375, 0.2184], ["As", 0.875, 0.125, 0.2184], ["As", 0.625, 0.875, 0.2184], ["As", 0.875, 0.625, 0.2184], ["Ga", 0.0, 0.25, 0.1747], ["Ga", 0.25, 0.0, 0.1747], ["Ga", 0.0, 0.75, 0.1747], ["Ga", 0.25, 0.5, 0.1747], ["Ga", 0.5, 0.25, 0.1747], ["Ga", 0.75, 0.0, 0.1747], ["Ga", 0.5, 0.75, 0.1747], ["Ga", 0.75, 0.5, 0.1747], ["As", 0.125, 0.125, 0.131], ["As", 0.375, 0.375, 0.131], ["As", 0.125, 0.625, 0.131], ["As", 0.375, 0.875, 0.131], ["As", 0.625, 0.125, 0.131], ["As", 0.875, 0.375, 0.131], ["As", 0.625, 0.625, 0.131], ["As", 0.875, 0.875, 0.131], ["Ga", 0.0029, 0.9947, 0.0863], ["Ga", 0.2452, 0.2538, 0.0894], ["Ga", 0.9992, 0.4947, 0.0847], ["Ga", 0.2489, 0.7503, 0.0883], ["Ga", 0.5037, 0.002, 0.0871], ["Ga", 0.7433, 0.2622, 0.0844], ["Ga", 0.5054, 0.4962, 0.0866], ["Ga", 0.748, 0.7611, 0.0852], ["As", 0.1395, 0.374, 0.0409], ["As", 0.3712, 0.1347, 0.0475], ["As", 0.122, 0.8668, 0.0418], ["As", 0.3857, 0.6351, 0.0489], ["As", 0.6169, 0.3794, 0.0342], ["As", 0.9105, 0.1499, 0.041], ["As", 0.6458, 0.9116, 0.0413], ["As", 0.8671, 0.6239, 0.043], ["Ga", 0.0661, 0.2261, 0.988], ["Ga", 0.2628, 0.9919, 0.0069], ["Ga", 0.0306, 0.6978, 0.0028], ["Ga", 0.2736, 0.5117, 0.0021], ["Ga", 0.4399, 0.2807, 0.9956], ["Ga", 0.7685, 0.1253, 0.9896], ["Ga", 0.5128, 0.7704, 0.011], ["Ga", 0.7164, 0.5533, 0.9929], ["N", 0.1595, 0.6146, 0.9832], ["Al", 0.4584, 0.0023, 0.9492], ["Al", 0.5709, 0.2628, 0.8446], ["O", 0.9309, 0.0062, 0.4898], ["N", 0.474, 0.9039, 0.6971], ["O", 0.6195, 0.8757, 0.7624], ["Al", 0.8345, 0.5469, 0.6421], ["O", 0.8997, 0.1781, 0.5762], ["Al", 0.1345, 0.444, 0.7129], ["Al", 0.6142, 0.9751, 0.7181], ["Al", 0.609, 0.6245, 0.5081], ["N", 0.3859, 0.6313, 0.8229], ["N", 0.1158, 0.8222, 0.5169], ["Al", 0.1038, 0.2687, 0.7869], ["N", 0.7136, 0.8762, 0.6806], ["N", 0.8529, 0.2889, 0.7226], ["Al", 0.8126, 0.0397, 0.5799], ["N", 0.116, 0.0561, 0.559], ["Al", 0.1506, 0.5304, 0.7857], ["O", 0.3014, 0.8977, 0.8354], ["Al", 0.9172, 0.49, 0.9117], ["N", 0.0625, 0.7716, 0.7247], ["O", 0.3201, 0.644, 0.597], ["O", 0.714, 0.9328, 0.8368], ["Al", 0.7019, 0.2626, 0.7414], ["N", 0.8865, 0.7356, 0.7966], ["Al", 0.4038, 0.1292, 0.6291], ["N", 0.1757, 0.5396, 0.549], ["Al", 0.2258, 0.1405, 0.7315], ["O", 0.6727, 0.7223, 0.547], ["O", 0.3152, 0.7928, 0.4685], ["Al", 0.3302, 0.2644, 0.7846], ["O", 0.2014, 0.9899, 0.7197], ["N", 0.6256, 0.139, 0.7077], ["Al", 0.8511, 0.3292, 0.5732], ["N", 0.4462, 0.5153, 0.6565], ["Al", 0.1699, 0.5868, 0.6062], ["O", 0.1109, 0.3052, 0.5847], ["O", 0.9612, 0.3109, 0.8018], ["O", 0.8647, 0.3877, 0.452], ["Al", 0.82, 0.3335, 0.8252], ["O", 0.3403, 0.9967, 0.9119], ["N", 0.6912, 0.125, 0.4625], ["N", 0.2161, 0.1441, 0.791], ["Al", 0.1966, 0.0098, 0.8215], ["N", 0.3377, 0.768, 0.7564], ["N", 0.4143, 0.2773, 0.6542], ["Al", 0.5851, 0.4171, 0.5429], ["O", 0.2913, 0.0374, 0.4972], ["Al", 0.7379, 0.0929, 0.8383], ["Al", 0.1138, 0.3885, 0.5377], ["N", 0.0347, 0.2763, 0.934], ["Al", 0.0378, 0.7484, 0.6684], ["Al", 0.6678, 0.5768, 0.7703], ["Al", 0.6609, 0.1517, 0.6487], ["Al", 0.1321, 0.6561, 0.9308], ["Al", 0.9733, 0.1983, 0.702], ["N", 0.8859, 0.8976, 0.565], ["O", 0.5376, 0.5718, 0.8966], ["O", 0.4856, 0.1569, 0.9572], ["Al", 0.5212, 0.3951, 0.619], ["Al", 0.9297, 0.769, 0.5954], ["O", 0.8442, 0.3582, 0.8807], ["N", 0.5326, 0.6252, 0.7391], ["N", 0.2688, 0.7532, 0.6705], ["Al", 0.5615, 0.8951, 0.6479], ["Al", 0.6488, 0.6643, 0.5973], ["Al", 0.903, 0.2163, 0.9065], ["N", 0.5815, 0.6838, 0.4551], ["N", 0.5196, 0.9336, 0.485], ["O", 0.0584, 0.6872, 0.6178], ["O", 0.4013, 0.9036, 0.9852], ["N", 0.2285, 0.2867, 0.5082], ["Al", 0.7163, 0.3667, 0.9224], ["Al", 0.6029, 0.1619, 0.9195], ["O", 0.9874, 0.7234, 0.9428], ["Al", 0.7671, 0.9881, 0.4962], ["Al", 0.0437, 0.3634, 0.6311], ["N", 0.7225, 0.3321, 0.5335], ["Al", 0.814, 0.7307, 0.5229], ["O", 0.0882, 0.6106, 0.4654], ["O", 0.8826, 0.6098, 0.876], ["N", 0.5219, 0.7584, 0.6185], ["Al", 0.8857, 0.7508, 0.9032], ["Al", 0.564, 0.5142, 0.6975], ["O", 0.602, 0.1203, 0.8658], ["Al", 0.0838, 0.664, 0.5195], ["O", 0.9081, 0.6477, 0.6808], ["N", 0.1481, 0.6667, 0.8182], ["N", 0.2145, 0.3802, 0.8046], ["N", 0.7001, 0.2327, 0.8057], ["N", 0.3557, 0.4005, 0.9648], ["Al", 0.4405, 0.0257, 0.522], ["Al", 0.2154, 0.1007, 0.9132], ["O", 0.6032, 0.994, 0.9278], ["O", 0.9531, 0.862, 0.6457], ["Al", 0.4676, 0.7812, 0.48], ["O", 0.1819, 0.0958, 0.9675], ["N", 0.6001, 0.667, 0.9779], ["Al", 0.3882, 0.6023, 0.7653], ["Al", 0.1769, 0.3784, 0.9208], ["N", 0.5069, 0.8007, 0.8862], ["O", 0.7825, 0.8307, 0.4809], ["O", 0.9449, 0.6764, 0.5456], ["O", 0.7721, 0.5816, 0.5009], ["Al", 0.2228, 0.7084, 0.722], ["N", 0.5701, 0.3307, 0.8991], ["O", 0.6374, 0.2878, 0.624], ["N", 0.2911, 0.0197, 0.6404], ["O", 0.4911, 0.1843, 0.5171], ["Al", 0.6535, 0.1833, 0.5165], ["N", 0.6992, 0.0521, 0.5427], ["N", 0.1662, 0.4592, 0.6529], ["Al", 0.1723, 0.1304, 0.5107], ["Al", 0.8553, 0.9606, 0.67], ["Al", 0.3438, 0.8488, 0.8886], ["Al", 0.9876, 0.9953, 0.8536], ["Al", 0.8163, 0.6117, 0.8269], ["Al", 0.4472, 0.4469, 0.9155], ["O", 0.1306, 0.0405, 0.8717], ["N", 0.2525, 0.5435, 0.7378], ["N", 0.7908, 0.4748, 0.795], ["N", 0.0186, 0.5142, 0.7478], ["N", 0.1148, 0.2691, 0.7262], ["N", 0.4489, 0.6692, 0.5276], ["O", 0.0255, 0.21, 0.6485], ["Al", 0.7538, 0.7148, 0.6871], ["Al", 0.0129, 0.9365, 0.5332], ["O", 0.8, 0.6836, 0.614], ["O", 0.7331, 0.7831, 0.9077], ["Al", 0.3236, 0.4102, 0.6594], ["O", 0.1065, 0.1404, 0.4608], ["Al", 0.0243, 0.7818, 0.8209], ["O", 0.3511, 0.1461, 0.576], ["O", 0.7921, 0.0677, 0.6358], ["O", 0.5574, 0.4768, 0.4934], ["Al", 0.5971, 0.6967, 0.9244], ["Al", 0.3704, 0.2666, 0.5407], ["N", 0.244, 0.7267, 0.8992], ["Al", 0.0454, 0.1633, 0.5945], ["Al", 0.3511, 0.549, 0.5502], ["Al", 0.904, 0.4039, 0.7579], ["N", 0.0604, 0.9369, 0.8001], ["N", 0.5868, 0.3768, 0.7264], ["N", 0.3005, 0.4647, 0.8879], ["Al", 0.6379, 0.8975, 0.8858], ["N", 0.8808, 0.1097, 0.8641], ["N", 0.7549, 0.2054, 0.9397], ["Al", 0.3086, 0.9142, 0.6818], ["N", 0.3561, 0.9063, 0.5558], ["N", 0.7899, 0.4883, 0.9462], ["O", 0.9541, 0.3946, 0.531], ["Al", 0.2857, 0.7627, 0.8085], ["O", 0.964, 0.8454, 0.8693], ["N", 0.8995, 0.4223, 0.6179], ["Al", 0.5224, 0.6651, 0.8507], ["O", 0.688, 0.5778, 0.667], ["O", 0.5473, 0.0497, 0.6304], ["O", 0.6187, 0.5116, 0.5869], ["N", 0.66, 0.6709, 0.8192], ["Al", 0.4971, 0.2553, 0.705], ["O", 0.7678, 0.6618, 0.738], ["Al", 0.7262, 0.812, 0.7991], ["Al", 0.491, 0.7931, 0.7393], ["Al", 0.2952, 0.3424, 0.8538], ["Al", 0.2584, 0.883, 0.5089], ["Al", 0.9358, 0.6646, 0.7442], ["Al", 0.8235, 0.4333, 0.5018], ["Al", 0.4241, 0.7699, 0.5715], ["Al", 0.26, 0.0093, 0.5861], ["O", 0.0751, 0.5071, 0.911], ["Al", 0.3946, 0.6719, 0.6461], ["O", 0.4255, 0.2852, 0.8263], ["N", 0.4299, 0.4009, 0.5649], ["O", 0.2448, 0.2447, 0.893], ["O", 0.3705, 0.2137, 0.7354], ["Al", 0.2655, 0.6056, 0.8629], ["O", 0.9534, 0.0303, 0.7097], ["Al", 0.0612, 0.9327, 0.741]]}, "structure_after_r2scan": {"lattice_angstrom": [[11.336, 0.0, 0.0], [0.0, 11.336, 0.0], [0.0, 0.0, 32.447]], "sites_fractional": [["Ga", 0.0028, 0.0181, 0.4389], ["Ga", 0.2247, 0.2433, 0.4457], ["Ga", 0.9808, 0.4926, 0.4314], ["Ga", 0.2005, 0.7024, 0.4361], ["Ga", 0.552, 0.0211, 0.4408], ["Ga", 0.7603, 0.2392, 0.4309], ["Ga", 0.5278, 0.519, 0.4363], ["Ga", 0.7151, 0.7494, 0.4331], ["As", 0.1235, 0.3723, 0.3951], ["As", 0.3793, 0.1296, 0.4035], ["As", 0.1146, 0.8694, 0.3977], ["As", 0.3614, 0.6079, 0.3948], ["As", 0.626, 0.3725, 0.3935], ["As", 0.8839, 0.1216, 0.3883], ["As", 0.6222, 0.8862, 0.3873], ["As", 0.8619, 0.6314, 0.3936], ["Ga", 0.0042, 0.2514, 0.3479], ["Ga", 0.2538, 0.0005, 0.3546], ["Ga", 0.9954, 0.7509, 0.35], ["Ga", 0.2461, 0.4929, 0.3482], ["Ga", 0.4919, 0.2474, 0.3519], ["Ga", 0.753, 0.001, 0.3464], ["Ga", 0.4917, 0.7463, 0.3505], ["Ga", 0.7483, 0.4988, 0.3491], ["As", 0.125, 0.125, 0.3057], ["As", 0.375, 0.375, 0.3057], ["As", 0.125, 0.625, 0.3057], ["As", 0.375, 0.875, 0.3057], ["As", 0.625, 0.125, 0.3057], ["As", 0.875, 0.375, 0.3057], ["As", 0.625, 0.625, 0.3057], ["As", 0.875, 0.875, 0.3057], ["Ga", 0.0, 0.0, 0.262], ["Ga", 0.25, 0.25, 0.262], ["Ga", 0.0, 0.5, 0.262], ["Ga", 0.25, 0.75, 0.262], ["Ga", 0.5, 0.0, 0.262], ["Ga", 0.75, 0.25, 0.262], ["Ga", 0.5, 0.5, 0.262], ["Ga", 0.75, 0.75, 0.262], ["As", 0.125, 0.375, 0.2184], ["As", 0.375, 0.125, 0.2184], ["As", 0.125, 0.875, 0.2184], ["As", 0.375, 0.625, 0.2184], ["As", 0.625, 0.375, 0.2184], ["As", 0.875, 0.125, 0.2184], ["As", 0.625, 0.875, 0.2184], ["As", 0.875, 0.625, 0.2184], ["Ga", 0.0, 0.25, 0.1747], ["Ga", 0.25, 0.0, 0.1747], ["Ga", 0.0, 0.75, 0.1747], ["Ga", 0.25, 0.5, 0.1747], ["Ga", 0.5, 0.25, 0.1747], ["Ga", 0.75, 0.0, 0.1747], ["Ga", 0.5, 0.75, 0.1747], ["Ga", 0.75, 0.5, 0.1747], ["As", 0.125, 0.125, 0.131], ["As", 0.375, 0.375, 0.131], ["As", 0.125, 0.625, 0.131], ["As", 0.375, 0.875, 0.131], ["As", 0.625, 0.125, 0.131], ["As", 0.875, 0.375, 0.131], ["As", 0.625, 0.625, 0.131], ["As", 0.875, 0.875, 0.131], ["Ga", 0.0026, 0.995, 0.0863], ["Ga", 0.2459, 0.2518, 0.0894], ["Ga", 0.9996, 0.4926, 0.0847], ["Ga", 0.2492, 0.749, 0.0885], ["Ga", 0.5046, 0.0019, 0.0869], ["Ga", 0.7466, 0.2588, 0.0842], ["Ga", 0.506, 0.4944, 0.0873], ["Ga", 0.7522, 0.7583, 0.085], ["As", 0.1372, 0.3682, 0.0405], ["As", 0.3679, 0.1268, 0.0479], ["As", 0.1167, 0.8596, 0.0426], ["As", 0.3832, 0.6291, 0.0493], ["As", 0.6158, 0.3722, 0.0363], ["As", 0.9074, 0.1425, 0.0399], ["As", 0.6441, 0.9072, 0.0397], ["As", 0.8646, 0.6168, 0.0427], ["Ga", 0.0612, 0.2153, 0.9889], ["Ga", 0.2581, 0.9819, 0.0082], ["Ga", 0.0313, 0.6871, 0.0036], ["Ga", 0.2758, 0.5012, 0.002], ["Ga", 0.4427, 0.2684, 0.9972], ["Ga", 0.7572, 0.0903, 0.9924], ["Ga", 0.5103, 0.7605, 0.0111], ["Ga", 0.7124, 0.5388, 0.994], ["N", 0.1605, 0.6055, 0.9839], ["Al", 0.4539, 0.9866, 0.9505], ["Al", 0.5677, 0.241, 0.8463], ["O", 0.9311, 0.9932, 0.4905], ["N", 0.4702, 0.8831, 0.6982], ["O", 0.6153, 0.8536, 0.7634], ["Al", 0.8274, 0.5256, 0.643], ["O", 0.8967, 0.1615, 0.577], ["Al", 0.1312, 0.4226, 0.7139], ["Al", 0.6101, 0.9536, 0.7193], ["Al", 0.6072, 0.6108, 0.5079], ["N", 0.3826, 0.6089, 0.824], ["N", 0.1139, 0.8068, 0.5188], ["Al", 0.0998, 0.2476, 0.7882], ["N", 0.7084, 0.8563, 0.6815], ["N", 0.8488, 0.2668, 0.7245], ["Al", 0.8097, 0.0233, 0.5805], ["N", 0.1137, 0.0407, 0.5596], ["Al", 0.1479, 0.5083, 0.7867], ["O", 0.2988, 0.877, 0.8356], ["Al", 0.9114, 0.4689, 0.9132], ["N", 0.059, 0.7487, 0.7255], ["O", 0.3189, 0.6259, 0.5977], ["O", 0.7101, 0.912, 0.8377], ["Al", 0.6973, 0.2411, 0.7429], ["N", 0.8829, 0.7135, 0.7977], ["Al", 0.3995, 0.11, 0.6304], ["N", 0.1735, 0.5242, 0.5498], ["Al", 0.2209, 0.1189, 0.7327], ["O", 0.6713, 0.7078, 0.5472], ["O", 0.3121, 0.7779, 0.4695], ["Al", 0.3259, 0.2409, 0.7862], ["O", 0.1975, 0.9681, 0.7207], ["N", 0.6215, 0.1177, 0.7091], ["Al", 0.8494, 0.3129, 0.573], ["N", 0.4435, 0.4941, 0.6573], ["Al", 0.168, 0.5706, 0.607], ["O", 0.1057, 0.2893, 0.5854], ["O", 0.9584, 0.292, 0.8037], ["O", 0.8637, 0.3765, 0.4521], ["Al", 0.8156, 0.3135, 0.8267], ["O", 0.3375, 0.978, 0.9125], ["N", 0.6899, 0.1131, 0.4631], ["N", 0.2107, 0.1224, 0.7919], ["Al", 0.1922, 0.9877, 0.8222], ["N", 0.3343, 0.7446, 0.7575], ["N", 0.4094, 0.2566, 0.6561], ["Al", 0.5828, 0.4024, 0.543], ["O", 0.2874, 0.0224, 0.4982], ["Al", 0.7347, 0.072, 0.8395], ["Al", 0.1114, 0.373, 0.5384], ["N", 0.0259, 0.2648, 0.9349], ["Al", 0.0279, 0.7256, 0.6698], ["Al", 0.6651, 0.5576, 0.7711], ["Al", 0.6567, 0.1325, 0.6499], ["Al", 0.1279, 0.641, 0.9314], ["Al", 0.969, 0.1782, 0.7027], ["N", 0.8853, 0.8821, 0.5667], ["O", 0.5328, 0.5529, 0.8979], ["O", 0.4833, 0.1399, 0.9588], ["Al", 0.5193, 0.3779, 0.6195], ["Al", 0.9258, 0.7507, 0.5961], ["O", 0.8376, 0.3368, 0.8823], ["N", 0.5289, 0.6037, 0.7402], ["N", 0.2702, 0.7316, 0.6715], ["Al", 0.5574, 0.8759, 0.6489], ["Al", 0.6458, 0.6483, 0.5967], ["Al", 0.8958, 0.1951, 0.9088], ["N", 0.5803, 0.6715, 0.4552], ["N", 0.5159, 0.9195, 0.4847], ["O", 0.055, 0.6692, 0.6191], ["O", 0.3957, 0.892, 0.9875], ["N", 0.2268, 0.2731, 0.5094], ["Al", 0.7121, 0.345, 0.9249], ["Al", 0.6003, 0.1417, 0.9212], ["O", 0.9836, 0.7088, 0.9438], ["Al", 0.7674, 0.9771, 0.4955], ["Al", 0.04, 0.3457, 0.6319], ["N", 0.7203, 0.3172, 0.5338], ["Al", 0.8121, 0.717, 0.5228], ["O", 0.0858, 0.5983, 0.4662], ["O", 0.8783, 0.5892, 0.8772], ["N", 0.5197, 0.7397, 0.6192], ["Al", 0.8813, 0.7303, 0.9042], ["Al", 0.5595, 0.4909, 0.6989], ["O", 0.5994, 0.0988, 0.8674], ["Al", 0.081, 0.6489, 0.5203], ["O", 0.9033, 0.6243, 0.6819], ["N", 0.1447, 0.6444, 0.8194], ["N", 0.2122, 0.3581, 0.8057], ["N", 0.6966, 0.2118, 0.8073], ["N", 0.3651, 0.3903, 0.9675], ["Al", 0.4374, 0.0095, 0.5217], ["Al", 0.2122, 0.0805, 0.9138], ["O", 0.5985, 0.9732, 0.9295], ["O", 0.9462, 0.8406, 0.6475], ["Al", 0.465, 0.7673, 0.4796], ["O", 0.1772, 0.082, 0.9678], ["N", 0.5972, 0.6542, 0.9792], ["Al", 0.3844, 0.5807, 0.7664], ["Al", 0.1643, 0.3603, 0.9197], ["N", 0.5033, 0.7807, 0.8867], ["O", 0.7818, 0.8188, 0.4814], ["O", 0.9412, 0.6611, 0.5465], ["O", 0.7701, 0.5676, 0.5012], ["Al", 0.2202, 0.6865, 0.7223], ["N", 0.5671, 0.3103, 0.9002], ["O", 0.6322, 0.2692, 0.6259], ["N", 0.2881, 0.9988, 0.6409], ["O", 0.4882, 0.1675, 0.5185], ["Al", 0.6511, 0.1679, 0.517], ["N", 0.6987, 0.0364, 0.5426], ["N", 0.163, 0.4408, 0.654], ["Al", 0.1694, 0.1164, 0.5111], ["Al", 0.8496, 0.9411, 0.6708], ["Al", 0.3416, 0.8297, 0.8891], ["Al", 0.9837, 0.974, 0.855], ["Al", 0.8121, 0.5904, 0.8282], ["Al", 0.4441, 0.4277, 0.9171], ["O", 0.1277, 0.0177, 0.8728], ["N", 0.2487, 0.5218, 0.739], ["N", 0.7864, 0.4539, 0.7959], ["N", 0.015, 0.4923, 0.749], ["N", 0.1105, 0.2478, 0.7276], ["N", 0.4469, 0.6541, 0.5281], ["O", 0.0226, 0.1917, 0.6494], ["Al", 0.749, 0.6939, 0.6874], ["Al", 0.0103, 0.9213, 0.5342], ["O", 0.7946, 0.6653, 0.6159], ["O", 0.7292, 0.7642, 0.9086], ["Al", 0.32, 0.3892, 0.6596], ["O", 0.1054, 0.1301, 0.4611], ["Al", 0.0206, 0.7596, 0.822], ["O", 0.3459, 0.1319, 0.578], ["O", 0.788, 0.0492, 0.6368], ["O", 0.5548, 0.463, 0.4939], ["Al", 0.5939, 0.6778, 0.9254], ["Al", 0.3676, 0.25, 0.5419], ["N", 0.2414, 0.7079, 0.8993], ["Al", 0.0424, 0.1466, 0.5951], ["Al", 0.3495, 0.5332, 0.5504], ["Al", 0.9002, 0.3823, 0.7592], ["N", 0.0562, 0.9147, 0.801], ["N", 0.5808, 0.3544, 0.7284], ["N", 0.2943, 0.4436, 0.8897], ["Al", 0.6333, 0.8784, 0.8868], ["N", 0.8768, 0.088, 0.8661], ["N", 0.7507, 0.183, 0.9426], ["Al", 0.3053, 0.893, 0.682], ["N", 0.3552, 0.8915, 0.5562], ["N", 0.7841, 0.4699, 0.9475], ["O", 0.9514, 0.3789, 0.5314], ["Al", 0.282, 0.7408, 0.8095], ["O", 0.9601, 0.8241, 0.87], ["N", 0.8958, 0.4035, 0.6186], ["Al", 0.5185, 0.6444, 0.8517], ["O", 0.6849, 0.5535, 0.6694], ["O", 0.5431, 0.0306, 0.6319], ["O", 0.6167, 0.4951, 0.5877], ["N", 0.6564, 0.6498, 0.8203], ["Al", 0.4919, 0.2333, 0.7066], ["O", 0.7643, 0.6439, 0.7388], ["Al", 0.7225, 0.7904, 0.8002], ["Al", 0.4865, 0.7712, 0.7401], ["Al", 0.2921, 0.3219, 0.8552], ["Al", 0.2556, 0.8679, 0.5095], ["Al", 0.9314, 0.642, 0.7453], ["Al", 0.8213, 0.4193, 0.5019], ["Al", 0.422, 0.7542, 0.5719], ["Al", 0.2574, 0.9934, 0.5864], ["O", 0.0691, 0.4914, 0.9121], ["Al", 0.3943, 0.6513, 0.6466], ["O", 0.4213, 0.2612, 0.828], ["N", 0.4281, 0.3848, 0.5661], ["O", 0.2368, 0.2252, 0.8938], ["O", 0.3669, 0.1892, 0.7373], ["Al", 0.2619, 0.5848, 0.864], ["O", 0.9483, 0.0092, 0.7108], ["Al", 0.0578, 0.9103, 0.7417]]}, "definitions": "The barrier for holes is the channel's valence edge less the insulator's, and that for electrons is the insulator's conduction edge less the channel's. By our own rule, the glass's valence edge passes over one filled level for every 20 anions, which in oxides usually puts it 0.2 to 0.7 eV under the highest, and with nitrogen can put it further. Its conduction edge passes over up to as many empty levels that are spread over fewer than ten atoms.", "run_times": ["r²SCAN and HSE06 on the channel's crystal in our DFT code (8 atoms): 46 s on 16 vCPUs (Intel Xeon).", "melt, quench and vibrations of the glass with PET-MAD, 6 runs (132 atoms): 2,852 to 2,933 s each on 4 vCPUs (AMD EPYC).", "r²SCAN relaxation of the glass in our DFT code, 6 runs (132 atoms): 133 to 817 s each on 16 vCPUs (AMD EPYC, Intel Xeon).", "levels of the glass in our DFT code, once with HSE06 and twice with dielectric-dependent PBE0, 6 runs (132 atoms): 118 to 254 s each on 16 vCPUs (AMD EPYC, Intel Xeon).", "melt and quench of the insulator on the channel with PET-MAD, 10 runs (267 atoms): 627 to 1,463 s each on 16 vCPUs (AMD EPYC, Intel Xeon).", "r²SCAN relaxation of the stack in our DFT code, 10 runs (267 atoms): 182 to 587 s each on 16 vCPUs (AMD EPYC, Intel Xeon)."]}